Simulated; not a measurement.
{"step": "RuCl2(CO)3* + AlH2* → RuCl(CO)3* + AlH2Cl*", "face": "Ru(0001)", "about": "Part of a network of reactions for the thermal atomic layer deposition of Ru on itself. The slab was cut from the crystal at rev-vdW-DF2's lattice (a = 2.711, c = 4.276 Å), and is 6.4 Å thick, with its lowest 50% of atoms held. In rev-vdW-DF2's tests of this slab with Cl, CO and an adatom, a finer k-mesh than the energies' moved an energy of adsorption by up to 0.01 eV (0.5%), a wider cell (where the site was the same) by 0.01 eV (0.6%), and more held layers by 0.07 eV (3.3%), where the percentages are of those energies' mean size.", "method": "Plane-wave PAW DFT in our DFT code. rev-vdW-DF2 made the structures and vibrations, from starts that learned potentials proposed, and r²SCAN+rVV10, optB88-vdW and RPBE are single points on those structures. optB88-vdW is close kin to rev-vdW-DF2, so their agreement shows little, and RPBE has no dispersion, so it binds large fragments too weakly. A star marks what is adsorbed. Each fragment is alone in its cell on a clean face, where a film that grows is crowded and rough. Energies are electronic, with no zero-point energy unless they say so. The slab is Ru100, with its lowest 50 atoms held, in a cell of 1.59 nm² by 25 Å, with a dipole correction. Its k-mesh is 2×2 shifted for structures and 3×3 shifted for energies, which are extrapolated from a Gaussian smearing of 0.2 eV. Each energy had a search for lower electronic states. rev-vdW-DF2's also tested for a magnet, and the other methods have spin only where it found one. Wavenumbers are with the slab held still, so by the reduced mass the stretch of a bond to one of its atoms is too low, by up to about half where that atom is much the lighter. Reactants and products are each at their lowest found, and apart, from runs that aren't among those timed here. For a metal complex that any cycle doses, a whole silane, H2, O2, O3 and N2O, that is only among the forms in which it lands from the gas. Atoms count as bonded within 1.22 times the sum of their covalent radii plus 0.1 Å, and hollows of different stacking aren't told apart.", "search": "The learned potential PET-MAD began 18 scans and 40 guesses with the bonds half made, and refined the lowest, which it also tried at 24 other places. Another learned potential climbed from 32 copies of the lowest tops. DFT tried 4 of the lowest paths, and a lower one may exist. Moves between sites and conformers are taken to be faster than the step. One calculator jumped between all these structures, which is the likely cause of any warning on its trajectory's energy.", "known_errors": ["Against 15 barriers of small molecules on Ru, Rh, Ir and NiAl, derived from measurements (three are those of functionals that match molecular beams, one of them RPBE), the mean absolute error was 0.41 eV (46% of the mean size) in rev-vdW-DF2, 0.50 (55%) in r²SCAN+rVV10, 0.35 (39%) in optB88-vdW and 0.16 (18%) in RPBE. On average rev-vdW-DF2 put the 7 from the gas 0.56 eV (77%) too low, the 5 splittings on the surface 0.29 eV (31%) too low and the 3 recombinations 0.28 eV (22%) too high. In rev-vdW-DF2, 29 differences between them of over 0.2 eV (0.87 on average) were 58% off, and 86% had the right sign. So rev-vdW-DF2 missed our pass mark (0.2 eV and 25%, with differences under 50% off and 85% right in sign). RPBE met it. Trends between faces are barely tested. No measured case had a halogen, a precursor or a large ligand, or was on Mo or a silicide.", "In all 26 whole reactions that were checked against tabulated enthalpies (of metal halides, carbonyls and RuO₄), all four methods put the way from the gaseous precursor to the film too far uphill, by a mean 1.6 to 1.9 eV a molecule (47% to 57% of the mean size). Their spread doesn't show this error, and how it's shared among the steps is unknown.", "A random 162 steps were searched again on PET-MAD alone, about three times as hard and from another seed. In rev-vdW-DF2 its top was over 0.1 eV lower (about 14% of a typical barrier) in 24, and that much higher in 11. Only 10 of the lower ones were converged saddles that lead to the products, and those were at most 0.5 eV lower.", "As a test of the program alone, VASP made r²SCAN+rVV10 single points on the same structures for 1099 steps of smaller fragments without spin. Its barriers differed from our DFT code's by a mean 0.004 eV (0.6% of their mean size), and by at most 0.03."], "outcome": "The top is a saddle that was converged on DFT's forces, with a negative curvature along its mode. DFT relaxations from its two sides gave the structures before and after it. Those could stop at 0.05 eV/Å, so either may be a shelf and no true minimum. DFT also followed that first stretch, and its top lies 0.20 eV lower in rev-vdW-DF2, though that is no converged saddle.", "top_above_the_reactants_eV": {"rev-vdW-DF2": 0.25, "r²SCAN+rVV10": 0.27, "optB88-vdW": 0.22, "RPBE": 0.21, "range": "0.06 eV, 25% of their mean size (0.05 eV without RPBE)"}, "reaction_energy_eV": {"rev-vdW-DF2": -1.19, "r²SCAN+rVV10": -1.39, "optB88-vdW": -1.12, "RPBE": -1.28, "range": "0.27 eV, 22% of their mean size (0.27 eV without RPBE)", "signs": "agree"}, "rates": {"about": "By transition-state theory, at kT/h over the highest in free energy of the top and the two sides, with no tunnelling, diffusion or count of equivalent paths. Where two fragments meet, a constant is per site, and is to be multiplied by both coverages. The adsorbate's atoms vibrate harmonically on a rigid slab, with imaginary modes and those under 50 cm⁻¹ raised to that, which understates the entropy of what is loosely bound.", "°C": [200, 300, 400], "forward": {"rev-vdW-DF2_zero_point_change_to_the_top_eV": -0.01, "rev-vdW-DF2_prefactor_over_the_top_at_300_°C_per_s": "3.3e+12", "log10_rate_constant_per_s": {"rev-vdW-DF2": [10.0, 10.4, 10.7], "r²SCAN+rVV10": [9.7, 10.2, 10.6], "optB88-vdW": [10.2, 10.6, 10.9], "RPBE": [10.4, 10.8, 11.0], "range": [0.7, 0.6, 0.4], "range_without_RPBE": [0.5, 0.4, 0.3]}}, "backward": {"rev-vdW-DF2_zero_point_change_to_the_top_eV": -0.01, "rev-vdW-DF2_prefactor_over_the_top_at_300_°C_per_s": "5.2e+13", "log10_rate_constant_per_s": {"rev-vdW-DF2": [-1.5, 1.2, 3.1], "r²SCAN+rVV10": [-3.9, -0.7, 1.5], "optB88-vdW": [-0.6, 2.0, 3.8], "RPBE": [-2.0, 0.8, 2.8], "range": [3.3, 2.7, 2.3], "range_without_RPBE": [3.3, 2.7, 2.3]}}}, "in_rev-vdW-DF2": {"apart": {"RuCl2(CO)3*": "Ru to 3 Ru; C to 1 Ru (×2); Cl to 2 Ru (×2)", "AlH2*": "Al to 3 Ru; H to 1 Ru", "AlH2Cl*": "Al to 3 Ru; H to 1 Ru (×2)", "RuCl(CO)3*": "Ru to 3 Ru; C to 1 Ru (×2); C to 3 Ru; Cl to 1 Ru"}, "along_the_path": {"before": {"eV_against_the_top_on_the_structures_mesh": -0.2, "parting_Ru1–Cl8_Å": 2.73, "forming_Cl8–Al10_Å": 3.4, "bonded": "Ru to 3 Ru; C to 1 Ru (×2); Cl to 2 Ru (×2); Al to 3 Ru; H to 1 Ru"}, "top": {"eV_against_the_top_on_the_structures_mesh": 0.0, "parting_Ru1–Cl8_Å": 3.44, "forming_Cl8–Al10_Å": 2.59, "bonded": "Ru to 3 Ru; C to 1 Ru (×2); Cl to 1 Ru; Cl to 3 Ru; Al to 3 Ru; H to 1 Ru"}, "after": {"eV_against_the_top_on_the_structures_mesh": -0.08, "parting_Ru1–Cl8_Å": 3.86, "forming_Cl8–Al10_Å": 2.32, "bonded": "Ru to 3 Ru; C to 1 Ru (×2); Cl to 1 Ru; Cl to 3 Ru; Al to 3 Ru; H to 1 Ru"}}, "at_the_top": {"bonds_to_the_slab_Å": {"Ru1–Ru(s)": [2.62, 2.76, 2.77], "C4–Ru(s)": [2.18], "C6–Ru(s)": [2.08], "Cl8–Ru(s)": [2.42], "Cl9–Ru(s)": [2.46, 2.57, 2.81], "Al10–Ru(s)": [2.51, 2.55, 2.8], "H12–Ru(s)": [1.69]}, "own_bonds_Å": {"Ru1–C2": 1.93, "C2–O3": 1.15, "Ru1–C4": 1.95, "C4–O5": 1.18, "Ru1–C6": 2.0, "C6–O7": 1.19, "Ru1–Cl9": 2.66, "Cl8–Al10": 2.59, "Al10–H11": 1.58, "Al10–H12": 1.92}, "bader_charge_e": -0.41, "bader_charges_e": {"Ru1": 0.57, "C2": 0.94, "O3": -1.08, "C4": 0.74, "O5": -1.1, "C6": 0.74, "O7": -1.1, "Cl8": -0.59, "Cl9": -0.45, "Al10": 1.96}, "work_function_eV": {"clean": 5.29, "with_it": 5.63}, "d_band_centre_of_the_bonded_atoms_when_clean_eV": -1.46, "largest_move_of_a_slab_atom_Å": 0.09, "wavenumbers_cm-1": "97i 35 38 44 60 66 86 88 115 118 130 147 152 180 201 218 239 292 310 334 354 386 403 405 417 434 442 450 510 514 761 1693 1737 1762 1898 1998", "structure_Å": "Ru1 0.00 0.00 2.23; C2 -0.17 0.01 4.16; O3 -0.25 -0.03 5.30; C4 0.44 -1.90 2.24; O5 0.74 -2.86 2.87; C6 1.92 0.54 2.14; O7 2.84 0.69 2.87; Cl8 -3.44 -0.08 2.30; Cl9 -0.98 2.46 2.06; Al10 -5.48 1.50 2.07; H11 -5.76 1.54 3.63; H12 -4.92 3.30 1.71; Ru(s) 0.24 -1.71 0.08; Ru(s) -1.08 0.63 -0.07; Ru(s) 1.63 0.65 0.08; Ru(s) -3.80 0.61 0.01; Ru(s) -2.43 3.01 0.01; Ru(s) 0.24 3.02 0.00; Ru(s) -6.59 0.61 0.00; Ru(s) -5.17 3.04 0.07"}}, "notes": ["Whatever has over nine atoms other than H is in a wider cell than the rest. Each energy is taken against its own cell's clean slab."], "notes_on_the_results": {"doubts": ["RuCl(CO)3* has a ligand that touches its Ru only by another atom than the usual C, which is 2.65 Å away."]}, "run_times": ["a search for a fragment's poses with the learned potential PET-MAD (109 atoms): 1,861 s on 16 vCPUs (AMD EPYC).", "a search for a step's saddles with the learned potential PET-MAD (112 atoms): 2,541 s on 16 vCPUs (Intel Xeon).", "rev-vdW-DF2 search for a saddle and its ends in our DFT code, with the learned potential PET-MAD choosing the steps, 3 runs (112 atoms): 730 to 2,319 s each on 16 vCPUs (AMD EPYC, Intel Xeon).", "rev-vdW-DF2 relaxation of a slab in our DFT code (100 atoms): 82 s on 16 vCPUs (AMD EPYC).", "rev-vdW-DF2 single point on a slab in our DFT code, with a search for lower electronic states, 3 runs (100 to 112 atoms): 47 to 915 s each on 16 vCPUs (AMD EPYC).", "r²SCAN+rVV10 single point on a slab in our DFT code, with a search for lower electronic states, 2 runs (100 to 112 atoms): 266 to 528 s each on 16 vCPUs (AMD EPYC).", "optB88-vdW single point on a slab in our DFT code, with a search for lower electronic states, 2 runs (100 to 112 atoms): 78 to 152 s each on 16 vCPUs (AMD EPYC).", "RPBE single point on a slab in our DFT code, with a search for lower electronic states, 2 runs (100 to 112 atoms): 54 to 140 s each on 16 vCPUs (AMD EPYC).", "searches for saddles and their ends with a learned potential, and not DFT (112 atoms): 25 s on one shared H100.", "rev-vdW-DF2 force constants of an adsorbate by finite differences in our DFT code, 2 runs (112 atoms): 1,013 to 2,591 s each on 16 vCPUs (AMD EPYC)."]}